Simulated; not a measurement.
{"formula": "EuF2", "space_group": "Fm-3m", "property": "the electronic and static permittivities, Born charges and optical vibrations at Γ", "method": {"name": "the dielectric response, starting from the crystal as relaxed in r²SCAN", "program": "our DFT code", "run_in": "PBEsol+U", "as_run": ["In r²SCAN the gap is under 0.3 eV, so the crystal was relaxed again in PBEsol+U, with a U of 8.8 eV on Eu. Its cell is then 0.1% smaller, and its gap on the k-mesh is 3.59 eV."], "by_quantity": ["birefringence: PBEsol+U, of the electrons alone, at long wavelengths, on the crystal relaxed again in that, with a U of 8.8 eV on Eu; in size", "electronic permittivity, static permittivity: PBEsol+U, on the crystal relaxed again in that, with a U of 8.8 eV on Eu", "refractive index: PBEsol+U, of the electrons alone, at long wavelengths, on the crystal relaxed again in that, with a U of 8.8 eV on Eu"], "in_general": "Perturbation theory gives the electronic permittivity and, except in most magnets, the Born charges. Where it can't take the ground state's functional, another stands in. Harmonic vibrations give the ions' part. Against measurements, r²SCAN's electronic permittivity was typically 5% off (HSE06's 2%), at worst 31% high or 66% low, and the top frequency 3%. Across 120 crystals, r²SCAN's static permittivity was typically 4% off below 20, and 21% above. Our DFT code gives the electrons' response and force constants. A repeat uses VASP. Our own scripts take slopes where runs give only forces or Berry phases, impose symmetry and sum rules, find the modes, and apply Gonze and Lee's formulas.", "caveats": ["In our tests on other crystals, without a U, PBEsol's electronic permittivity was typically 10% above measurement, and more at narrow gaps.", "The ground state's runs didn't search the filling of the open d or f shell, so a state of lower energy, perhaps with a gap, may have been missed."]}, "notes": ["Our DFT code calculated the response to a field and the vibrations at Γ by perturbation theory in PBEsol+U, for the relaxed crystal, in its magnetic order."], "caution": "Some of these results are doubtful; see the notes after them.", "structure": {"cell": {"a": 5.807}, "sites": [["Eu", "4a", 0, 0, 0], ["F", "8c", 0.25, 0.25, 0.25]], "relaxed_in": "r²SCAN", "starting_structure": "a measured one from the Crystallography Open Database"}, "values": {"electronic_permittivity": 2.53, "static_permittivity": 8.5, "refractive_index": 1.591, "birefringence": 0, "lowest_optical_vibration_at_Γ_in_cm⁻¹": 190, "highest_vibration_at_Γ_without_the_longitudinal_shift_in_cm⁻¹": 282, "highest_vibration_at_Γ_with_the_longitudinal_shift_in_cm⁻¹": 348}, "notes_on_the_results": {"notes": ["In r²SCAN the gap is under 0.3 eV, so the crystal was relaxed again in PBEsol+U, with a U of 8.8 eV on Eu. Its cell is then 0.1% smaller, and its gap on the k-mesh is 3.59 eV. In our tests on other crystals, without a U, PBEsol's electronic permittivity was typically 10% above measurement, and more at narrow gaps.", "Electronic permittivity ε∞, with the ions held: 2.53. Well below the gap and above the vibrations, the mean gives a refractive index of 1.591.", "Born charges in e, as means over directions: Eu +2.55, F −1.28.", "Static permittivity, with the ions free and the cell held: 8.55. The ions' part comes from the vibration at 190 cm⁻¹, whose kinetic energy is 80% F and 20% Eu.", "Optical vibrations at Γ, without the longitudinal shift, in cm⁻¹: 190* (×3), 282 (×3). Those marked * are infrared-active. The lowest one's kinetic energy is 80% F and 20% Eu, and the highest one's 100% F. With the field that a long polar wave brings, the highest frequency in any direction is 348 cm⁻¹, and that vibration's kinetic energy is 80% F and 20% Eu."], "on_the_method": {"caveats": ["The U on europium was fitted here to EuO's measured band gap, on which the electrons' permittivity depends, though not to any measured permittivity."]}}, "run_times": {"this_calculation": ["Our DFT code, PBEsol+U single point, 2 runs (3 atoms, spin-polarised): 3 s (6×6×6 k-mesh) and 4 s (9×9×9 k-mesh) on 4 vCPUs (Intel Xeon).", "Our DFT code, PBEsol+U relaxation (3 atoms, 6×6×6 k-mesh, spin-polarised, 4 steps): 5 s on 4 vCPUs (Intel Xeon).", "Our DFT code, PBEsol+U single point with band energies, 2 runs (3 atoms, 9×9×9 k-mesh, spin-polarised): 3 s (bands at 6 k-points) and 5 s (bands at 47 k-points) on 4 vCPUs (Intel Xeon).", "Our DFT code, PBEsol+U DFPT Γ-point phonons, permittivity and Born charges with their ground state (3 atoms, 6×6×6 k-mesh, spin-polarised): 16 s on 4 vCPUs (Intel Xeon).", "Together these used 2.4 vCPU-minutes."]}}